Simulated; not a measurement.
{"formula": "Nb12MoO33", "space_group": "P1", "property": "large polarons", "method": {"name": "r²SCAN, by Fröhlich's model and Feynman's solution of it, from the band masses, the Born charges and the vibrations at Γ", "program": "dft", "known_error": "In our tests on six simple semiconductors and halides, the electrons' coupling lay within 20% of the value that follows from measurements in five (listed by Devreese, arXiv:cond-mat/0004497) and was half of it in CuCl (whose measured phonon we took from memory), and holes, edges of d or f bands and compounds of Pb, Bi or Po weren't tested."}, "notes": ["Masses are in electron masses, at the polar phonons' energy from each band edge, and α is the Fröhlich coupling. The model leaves out short-range forces, which can trap a carrier whatever its α.", "Here k is in the reciprocal vectors of the cell that is given.", "The remaining notes are on the crystal's structure and ground state.", "The gap in r²SCAN is typically 20 to 30% too narrow, by our tests."], "values": {"electron_frohlich_coupling": 2.32, "electron_polaron_binding_meV": 196, "electron_polaron_mass_m_e": 1.8, "hole_frohlich_coupling": null, "hole_polaron_binding_meV": null, "hole_polaron_mass_m_e": null, "mean_longitudinal_polar_phonon_meV": 81}, "structure": {"cell": {"a": 3.822, "b": 11.373, "c": 15.068, "alpha": 83.55, "beta": 82.77, "gamma": 80.34}, "sites": [["Nb", "1a", 0, 0, 0], ["Nb", "1a", 0.0145, 0.2375, 0.6678], ["Nb", "1a", 0.0901, 0.4723, 0.3324], ["Nb", "1a", 0.1669, 0.9077, 0.7603], ["Nb", "1a", 0.2147, 0.1429, 0.4242], ["Nb", "1a", 0.3398, 0.8138, 0.5188], ["Nb", "1a", 0.6001, 0.7538, 0.0548], ["Nb", "1a", 0.7091, 0.4247, 0.1494], ["Nb", "1a", 0.7624, 0.66, 0.8134], ["Nb", "1a", 0.8244, 0.0953, 0.2413], ["Nb", "1a", 0.9137, 0.3302, 0.9059], ["Nb", "1a", 0.9329, 0.5676, 0.5737], ["Mo", "1a", 0.2133, 0.7838, 0.2868], ["O", "1a", 0.0124, 0.5293, 0.4425], ["O", "1a", 0.0357, 0.6541, 0.2727], ["O", "1a", 0.0713, 0.8041, 0.0556], ["O", "1a", 0.0872, 0.9426, 0.883], ["O", "1a", 0.1118, 0.063, 0.7119], ["O", "1a", 0.1369, 0.1846, 0.5365], ["O", "1a", 0.1607, 0.3093, 0.3679], ["O", "1a", 0.186, 0.4379, 0.1839], ["O", "1a", 0.2427, 0.7079, 0.8065], ["O", "1a", 0.2588, 0.8481, 0.6356], ["O", "1a", 0.2863, 0.9663, 0.4627], ["O", "1a", 0.3126, 0.0914, 0.2777], ["O", "1a", 0.3799, 0.3329, 0.918], ["O", "1a", 0.417, 0.6125, 0.5575], ["O", "1a", 0.4318, 0.7525, 0.3849], ["O", "1a", 0.4981, 0.8151, 0.1888], ["O", "1a", 0.5147, 0.9551, 0.0162], ["O", "1a", 0.5484, 0.2347, 0.6557], ["O", "1a", 0.6109, 0.4762, 0.2959], ["O", "1a", 0.6429, 0.6013, 0.1109], ["O", "1a", 0.6713, 0.7195, 0.938], ["O", "1a", 0.6868, 0.8597, 0.7672], ["O", "1a", 0.7386, 0.1297, 0.3897], ["O", "1a", 0.7663, 0.2583, 0.2058], ["O", "1a", 0.7888, 0.383, 0.0371], ["O", "1a", 0.8172, 0.5047, 0.8618], ["O", "1a", 0.8427, 0.625, 0.6906], ["O", "1a", 0.8617, 0.7635, 0.518], ["O", "1a", 0.8921, 0.9135, 0.3009], ["O", "1a", 0.9134, 0.0383, 0.1312], ["O", "1a", 0.9413, 0.1583, 0.9605], ["O", "1a", 0.9638, 0.2838, 0.7869], ["O", "1a", 0.9897, 0.4093, 0.6131]], "relaxed_in": "r²SCAN", "starting_structure": "a guess, made by putting other elements into another crystal's structure, and relaxing or resizing it with learned potentials"}, "ground_state": {"method": "r²SCAN", "program": "dft", "energy_above_hull_meV_per_atom": 0, "magnetic_order": "none"}, "notes_on_the_results": {"notes": ["ε∞ is 5.12 and ε₀ is 45.2, and 1/ε∞ − 1/ε₀, as a mean over directions, is 0.173. The longitudinal polar modes that screen most lie between 43 and 121 meV.", "Electrons, at Γ: the conductivity mass is 1.0, and α uses ⟨√m⟩² = 1.0. Summed over the polar modes, α is 2.32, and with a mean phonon of 82 meV the length √(ħ/2mω) is 6.8 Å. The polaron is bound by 196 meV, and its mass is 1.8. With the band's anisotropy, the coupling adds to the polaron's mass, to first order, as α = 2.88 would in a round band. By direction and band, the masses run from about 0.42 to 3.1 or more, so one mass stands for them only roughly.", "Holes, at the zone-boundary point k = (0.5, 0, 0): by our interpolation, one of their bands is flat, or curves the other way, in some direction, so no mass is given, and the model isn't applied.", "Each band within 0.12 eV of an edge is calculated out to 0.4 Å⁻¹ from it, and interpolated smoothly between the calculated directions. The conductivity mass is from the carriers' mean squared speed in those bands, by Boltzmann's weights. Their kT is set to two fifths of the phonons' energy, so that a parabolic band's current would be carried at that energy.", "For the coupling and the range of masses, a band is taken as a parabola in each direction, which understates α and the polaron's mass where it flattens further out. Where it doesn't reach the phonons' energy, the parabola is fitted where it comes nearest to that, and is rough. In the coupling, a split-off band counts by its Boltzmann factor at 300 K, or is left out if it's over 0.04 eV away and flat in some direction. A polaron's mass is the conductivity mass times the factor that Feynman's whole solution gives for the ellipsoid that best fits its band."]}, "run_times": {"this_property": ["r²SCAN DFPT Γ-point phonons, permittivity and Born charges with their ground state (46 atoms, 28 k-points, further k-points of its own for the field's response): 17 min on 16 vCPUs (Intel Xeon).", "r²SCAN single point with band energies, 5 runs (46 atoms, 16 k-points): from 42 s (bands at 23 k-points) to 4.3 min (bands at 189 k-points) on 16 vCPUs (Intel Xeon), summing to 11 min.", "r²SCAN single point with band energies (46 atoms, 16 k-points, bands at 190 k-points): 2.4 min on 16 vCPUs (Intel Xeon).", "Together these used 8.1 vCPU-hours."]}}